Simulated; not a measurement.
{"formula": "SrAgPoF", "space_group": "P4/nmm", "property": "effective masses", "method": {"name": "r²SCAN without spin–orbit coupling or phonons, as the bare bands' conductivity masses, averaged over each edge's carriers at 300 K", "program": "The DFT code and BoltzTraP2 26.3.1", "known_error": "In our tests on two lead chalcogenides, of whose gaps spin–orbit coupling takes much, masses without it were about four times the measured ones or more."}, "notes": ["A carrier's mass is the harmonic mean over directions.", "The distance to the next band is the least at one k-point, among the states within 0.1 eV of the edge.", "Spin–orbit coupling splits a degenerate valence top, and can make the holes' density-of-states mass lighter.", "Values are capped at 50 mₑ. A heavier mass is only rough, and the interpolation's noise can make it far too light.", "The remaining notes are on the crystal's structure and ground state.", "Nearly all the compounds of Po from which the hull is built are copies of like elements' compounds, so a missing competing phase is likelier than usual.", "The ground state's two gaps alone don't show whether spin–orbit coupling has inverted the bands.", "Without spin–orbit coupling, the gap in r²SCAN of a compound of Pb, Bi or Po can be far wider than the real one, as it is in PbTe and Bi₂Te₃.", "With spin–orbit coupling a gap in r²SCAN is usually too narrow, unless the bands are inverted, so it needn't be nearer the real one than the gap without."], "caution": "Some of these results are doubtful; see the notes after them.", "structure": {"origin_choice": 2, "cell": {"a": 4.394, "c": 9.935}, "sites": [["Sr", "2c", 0.25, 0.25, 0.3714], ["Ag", "2a", 0.75, 0.25, 0], ["Po", "2c", 0.25, 0.25, 0.7977], ["F", "2b", 0.75, 0.25, 0.5]], "relaxed_in": "r²SCAN", "starting_structure": "a calculated one, made by putting other elements into a structure from the Materials Project or the Crystallography Open Database, with its cell estimated from like compounds, by learned potentials and a fit to DFT's volumes"}, "values": {"electron_mass_mₑ": 0.18, "electron_masses_by_direction_mₑ": {"in the ab plane": 0.15, "along c": 0.26}, "electron_density_of_states_mass_mₑ": 0.17, "effective_density_of_conduction_states_at_300_K_per_cm3": 1.8e+18, "conduction_bottom_at": "Γ", "distance_to_the_next_conduction_band_eV": 1.63, "hole_mass_mₑ": 0.53, "hole_masses_by_direction_mₑ": {"in the ab plane": 0.36, "along c": "over 50"}, "hole_density_of_states_mass_mₑ": 4.0, "effective_density_of_valence_states_at_300_K_per_cm3": 2e+20, "valence_top_at": "Γ", "distance_to_the_next_valence_band_eV": 0.0}, "ground_state": {"method": "r²SCAN", "program": "dft", "energy_above_hull_meV_per_atom": 15, "magnetic_order": "none"}, "notes_on_the_results": {"notes": ["Spin–orbit coupling, which is left out, takes much of HSE06's gap, so the real masses may be far from these, and even several times lighter.", "Holes, whose edge lies at Γ: 0.36 mₑ in the ab plane and over 130 along c, with a harmonic mean of 0.53. Their density-of-states mass, with all bands and valleys, is 4.03 mₑ. Two bands meet at the edge, to within 5 meV.", "Spin–orbit coupling may invert these bands, which would make these masses false."]}, "run_times": {"this_property": ["r²SCAN single point with band energies, 3 runs (8 atoms, 64 k-points): from 12 s (bands at 1 k-point) to 51 s (bands at 120 k-points) on 4 vCPUs (Intel Xeon), summing to 95 s.", "r²SCAN single point with band energies, 4 runs (8 atoms, 64 k-points): from 17 s (bands at 249 k-points) to 22 s (bands at 320 k-points) on 16 vCPUs (Intel Xeon), summing to 80 s.", "BoltzTraP2, band interpolation and Boltzmann transport (8 atoms, 3 bands, 639 irreducible k-points): 18 s on 4 vCPUs (Intel Xeon).", "Together these used 29 vCPU-minutes."]}}